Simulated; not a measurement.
{"formula": "Ag3Ge5P6", "space_group": "I-43m", "property": "dielectric response", "method": {"name": "r²SCAN perturbation theory, at 0 K", "program": "dft"}, "notes": ["In our tests on crystals that have gaps under 1.5 eV and no Pb or Bi, the electronic permittivity was up to 40% off.", "The indices and the reflectance, at normal incidence, hold well below the gap and above the vibrations, and the polarisability is by Clausius and Mossotti's relation.", "Tensors have x along a and y in the plane of a and b, and a Born tensor is that of the atom at its site's listed position, with a row for each direction of the field. An element's sites are numbered in the structure's order.", "The listed frequencies are harmonic, at Γ and transverse, with each degenerate set given once. Stability away from Γ wasn't calculated.", "The static permittivity is for a cell that keeps its shape, so it leaves out any part from a piezoelectric strain."], "caution": "Some of these results are doubtful; see the notes after them.", "structure": {"cell": {"a": 10.358}, "sites": [["Ag", "12e", 0.1951, 0, 0], ["Ge", "8c", 0.2123, 0.2123, 0.2123], ["Ge", "12d", 0.25, 0.5, 0], ["P", "24g", 0.1284, 0.1284, 0.6391]], "relaxed_in": "r²SCAN", "starting_structure": "a measured one from the Crystallography Open Database"}, "values": {"static_permittivity": 18.1, "electronic_permittivity": 15.7, "ionic_permittivity": 2.34, "refractive_index": 3.97, "principal_refractive_indices": [3.966, 3.966, 3.966], "birefringence": 0.0, "reflectance_below_the_gap": 0.357, "electronic_polarisability_Å3_per_formula_unit": 55.1, "static_permittivity_tensor": [[18.1, 0, 0], [0, 18.1, 0], [0, 0, 18.1]], "electronic_permittivity_tensor": [[15.7, 0, 0], [0, 15.7, 0], [0, 0, 15.7]], "born_charges_e": [{"site": "Ag", "mean": 0.87, "tensor": [[1.02, 0, 0], [0, 0.8, 0.34], [0, 0.34, 0.8]]}, {"site": "Ge1", "mean": 0.88, "tensor": [[0.88, 0.16, 0.16], [0.16, 0.88, 0.16], [0.16, 0.16, 0.88]]}, {"site": "Ge2", "mean": 1.79, "tensor": [[1.0, 0, 0], [0, 2.19, -0.35], [0, 0.35, 2.19]]}, {"site": "P", "mean": -1.63, "tensor": [[-1.75, -0.15, -0.22], [-0.15, -1.75, -0.22], [-0.07, -0.07, -1.37]]}], "infrared_active_frequencies_cm-1": [56, 99, 115, 126, 128, 172, 190, 297, 309, 360, 371, 387], "permittivity_that_each_adds": [1.17, 0.07, 0.07, 0.0, 0.01, 0.01, 0.01, 0.07, 0.21, 0.55, 0.07, 0.1], "other_optical_frequencies_cm-1": [19, 76, 83, 84, 103, 123, 127, 129, 151, 157, 158, 290, 313, 316, 326, 345, 356, 357, 364, 369, 382], "highest_polar_longitudinal_frequency_cm-1": 389}, "ground_state": {"method": "r²SCAN", "program": "dft", "energy_above_hull_meV_per_atom": 0, "magnetic_order": "none"}, "notes_on_the_results": {"notes": ["The k-mesh may be coarse for the vibrations. It wasn't refined further, since a small error in their forces would change the static permittivity by under 4%.", "The least direct gap is only 0.73 eV in r²SCAN, whose gaps are usually too narrow, so the electronic permittivity and the figures that follow from it may be too large. In our tests r²SCAN's ε∞ was 7% above measurement in GaAs, but 29% in Cu₂O, whose band edge has d states.", "Of the 2.34 that the ions add to the mean permittivity, 1.17 comes from the vibration at 56 cm⁻¹ (kinetic energy 59% Ag, 30% Ge and 11% P), 0.55 from that at 360 cm⁻¹ (65% P and 34% Ge) and 0.21 from that at 309 cm⁻¹ (78% P and 22% Ge). The polar vibrations' mean frequency, weighted by what each adds and taken over inverse squares, is 77 cm⁻¹.", "The lowest optical vibration's kinetic energy is 95% Ag, and the highest one's 78% P and 22% Ge.", "The lowest frequency is too near zero to tell whether the crystal would distort, since for such a vibration a real one under 20 cm⁻¹ can't be told from an imaginary one.", "The remaining notes are on the crystal's structure and ground state.", "At its size, the gap in r²SCAN is typically 20 to 40% too narrow, by our tests, and can be under half the real one."], "on_the_method": {"known_error": "In our tests against measurements, in r²SCAN, electronic permittivities over 5, in transition metals' compounds, were typically 16% too high (12 crystals), and static ones under 20 in those compounds were 13% off (10, mostly measured at room temperature)."}}, "run_times": {"this_property": ["r²SCAN DFPT Γ-point phonons, permittivity and Born charges with their ground state (28 atoms, 5×5×5 k-mesh, further k-points of its own for the field's response): 9.4 min on 16 vCPUs (AMD EPYC)."]}}